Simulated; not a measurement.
{"formula": "Ti2InN", "space_group": "P6_3/mmc", "property": "shifts of the vibrations at Γ with pressure", "method": {"name": "harmonic modes at Γ, from force constants by perturbation theory in r²SCAN, in cells with 2% less and more volume, with the shape and atoms relaxed", "program": "The DFT code, with our own scripts for the modes and their slopes", "known_error": "In our only test on a metal, Sb, the slope was nearly twice the measured one, while in 14 insulators without moments, half of 62 measured slopes, all under 10 cm⁻¹ per GPa, were met within 0.4."}, "notes": ["A Grüneisen parameter is −d ln ν/d ln V, and a slope is that times the frequency over the bulk modulus, both at zero pressure and 0 K.", "In our tests, two codes' Grüneisen parameters differed by up to 0.15 for lines above 170 cm⁻¹, and mostly by up to 0.4 for those from 90 to 150, and none under 90 was compared. For a line near 90 cm⁻¹ that pressure softens fast, they were −5.9 and −4.4.", "The k-points can move a metal's low modes far: in our tests a denser mesh raised one by half in one metal, and made a large imaginary one real in another."], "caution": "Some of these results are doubtful; see the notes after them.", "values": {"highest_mode_slope_cm-1_per_GPa": 5.0, "highest_mode_gruneisen_parameter": 1.31, "least_gruneisen_parameter_of_modes_from_50_cm-1": 1.0, "modes": [{"frequency_cm-1": 67, "symmetry": "E2g", "allowed_in": "Raman", "gruneisen_parameter": 1.8, "slope_cm-1_per_GPa": 0.8, "kinetic_energy_and_motion": "In 98%"}, {"frequency_cm-1": 92, "symmetry": "E2u", "allowed_in": "neither Raman nor infrared", "gruneisen_parameter": 1.7, "slope_cm-1_per_GPa": 1.0, "kinetic_energy_and_motion": "Ti 88%"}, {"frequency_cm-1": 102, "symmetry": "E1u", "allowed_in": "infrared", "gruneisen_parameter": 1.9, "slope_cm-1_per_GPa": 1.3, "kinetic_energy_and_motion": "In 49%, Ti 45%"}, {"frequency_cm-1": 126, "symmetry": "B1g", "allowed_in": "neither Raman nor infrared", "gruneisen_parameter": 2.7, "slope_cm-1_per_GPa": 2.2, "kinetic_energy_and_motion": "In 93%"}, {"frequency_cm-1": 157, "symmetry": "B2u", "allowed_in": "neither Raman nor infrared", "gruneisen_parameter": 2.2, "slope_cm-1_per_GPa": 2.2, "kinetic_energy_and_motion": "Ti 87%"}, {"frequency_cm-1": 204, "symmetry": "E2g", "allowed_in": "Raman", "gruneisen_parameter": 1.9, "slope_cm-1_per_GPa": 2.6, "kinetic_energy_and_motion": "Ti 98%"}, {"frequency_cm-1": 206, "symmetry": "E1g", "allowed_in": "Raman", "gruneisen_parameter": 1.81, "slope_cm-1_per_GPa": 2.5, "kinetic_energy_and_motion": "Ti 100%"}, {"frequency_cm-1": 212, "symmetry": "A2u", "allowed_in": "infrared", "gruneisen_parameter": 2.15, "slope_cm-1_per_GPa": 3.0, "kinetic_energy_and_motion": "In 49%, Ti 44%"}, {"frequency_cm-1": 309, "symmetry": "B1g", "allowed_in": "neither Raman nor infrared", "gruneisen_parameter": 4.1, "slope_cm-1_per_GPa": 8.4, "kinetic_energy_and_motion": "Ti 93%"}, {"frequency_cm-1": 330, "symmetry": "A1g", "allowed_in": "Raman", "gruneisen_parameter": 3.08, "slope_cm-1_per_GPa": 6.7, "kinetic_energy_and_motion": "Ti 100%"}, {"frequency_cm-1": 499, "symmetry": "B2u", "allowed_in": "neither Raman nor infrared", "gruneisen_parameter": 1.23, "slope_cm-1_per_GPa": 4.1, "kinetic_energy_and_motion": "N 87%; stretches Ti–N"}, {"frequency_cm-1": 502, "symmetry": "A2u", "allowed_in": "infrared", "gruneisen_parameter": 1.0, "slope_cm-1_per_GPa": 3.3, "kinetic_energy_and_motion": "N 87%; stretches Ti–N"}, {"frequency_cm-1": 574, "symmetry": "E2u", "allowed_in": "neither Raman nor infrared", "gruneisen_parameter": 1.29, "slope_cm-1_per_GPa": 4.9, "kinetic_energy_and_motion": "N 88%; stretches Ti–N"}, {"frequency_cm-1": 575, "symmetry": "E1u", "allowed_in": "infrared", "gruneisen_parameter": 1.31, "slope_cm-1_per_GPa": 5.0, "kinetic_energy_and_motion": "N 88%; stretches Ti–N"}], "bulk_modulus_GPa": 151, "percent_change_of_axes_for_1_percent_of_volume": {"a": 0.36, "c": 0.28}}, "structure": {"cell": {"a": 3.068, "c": 14.036}, "sites": [["Ti", "4f", "1/3", "2/3", 0.5797], ["In", "2c", "1/3", "2/3", 0.25], ["N", "2a", 0, 0, 0]], "relaxed_in": "r²SCAN", "starting_structure": "a calculated one from the Materials Project"}, "ground_state": {"method": "r²SCAN", "program": "dft", "energy_above_hull_meV_per_atom": 0, "magnetic_order": "none"}, "notes_on_the_results": {"notes": ["If it's really a metal, free electrons largely hide the infrared lines.", "A separate calculation of its harmonic spectrum, by frozen waves, found no imaginary mode at its own wavevectors."]}, "run_times": {"this_property": ["r²SCAN relaxation in a fixed cell, 7 runs (8 atoms, 1,024 k-points): from 7 s (1 step) to 11 s (3 steps) on 16 vCPUs (AMD EPYC), summing to 62 s.", "r²SCAN DFPT Γ-point phonons with their ground state, 3 runs (8 atoms, 1,024 k-points): 2.6 to 3.5 min each on 16 vCPUs (AMD EPYC), summing to 9.1 min.", "Together these used 2.7 vCPU-hours."]}}